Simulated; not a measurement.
{"formula": "Hg2(H2S)(SH)", "space_group": "P1", "property": "relaxed structure and formation energy", "method": {"name": "r²SCAN+rVV10", "program": "dft", "known_error": "On layered crystals in our tests, it missed measured formation enthalpies by 0.08 eV per atom and volumes by 1.9% on average. Its competing phases and elements may have used any of our builds. Put on one zero, their energies agreed within 0.13 meV per atom in nine of ten, but about one magnetic run in fifty ended in another state."}, "notes": ["The values with spin–orbit coupling rest on a further run, with no atom moved. All the others leave it out.", "The hull is built from a list of measured and predicted phases of these elements, in the same method. Most of those were relaxed by a learned potential and then loosely by DFT, which in a few left the potential's cell as it was.", "The states at the Fermi level are averaged over about 0.1 eV.", "The formation energy leaves out zero-point energy, which matters with so much hydrogen.", "A label such as Hg1 counts that element's sites, in the structure's order.", "Our list of phases has no other structure of this formula, so none was compared."], "caution": "Some of these results are doubtful; see the notes after them.", "structure": {"cell": {"a": 4.63, "b": 5.763, "c": 6.264, "alpha": 58.59, "beta": 79.24, "gamma": 76.13}, "sites": [["Hg", "1a", 0, 0, 0], ["Hg", "1a", 0.4228, 0.2571, 0.0051], ["H", "1a", -0.1161, 0.716, 0.5381], ["H", "1a", 0.5698, 0.0182, 0.5491], ["H", "1a", 0.964, 0.3558, 0.3777], ["S", "1a", 0.2169, 0.4599, 0.3198], ["S", "1a", 0.7361, 0.7806, 0.7138]], "relaxed_in": "r²SCAN+rVV10", "before_relaxation": {"source": "a calculated one from the Alexandria database", "space_group": "P1", "cell": {"a": 4.93, "b": 6.141, "c": 7.099, "alpha": 69.92, "beta": 77.29, "gamma": 67.47}, "sites": [["Hg", "1a", 0, 0, 0], ["Hg", "1a", 0.3838, 0.2185, 0.0403], ["H", "1a", 0.1949, 0.7872, 0.5269], ["H", "1a", 0.273, 0.087, 0.5102], ["H", "1a", 0.8895, 0.5251, 0.302], ["S", "1a", 0.1687, 0.527, 0.2722], ["S", "1a", 0.3589, 0.8451, 0.6208]]}}, "values": {"formation_energy_eV_per_atom": -0.035, "energy_above_hull_meV_per_atom": 112, "cohesive_energy_eV_per_atom": 2.13, "band_gap_eV": 0.0, "states_at_fermi_level_per_eV_per_atom": 0.07, "unenhanced_sommerfeld_coefficient_mJ_per_K2_per_mol_of_atoms": 0.16, "density_g_per_cm3": 5.63, "volume_Å3_per_atom": 19.73, "magnetic_order": "none", "formation_energy_with_spin_orbit_eV_per_atom": -0.033, "band_gap_with_spin_orbit_eV": 0.0, "states_at_fermi_level_with_spin_orbit_per_eV_per_atom": 0.07, "dimensions_of_bonding": 2, "is_polar": true, "nearest_neighbours_Å": {"H–S": 1.35, "Hg–S": 2.71}, "neighbours": {"Hg1 and Hg2": "2 Hg at 2.73 to 2.74 Å and 2 S (1 at 2.71 to 2.73 and 1 at 3.15 to 3.20 Å) [more S from 3.75 Å]", "H1 and H2": "1 S at 1.36 Å, facing 1 S at 2.51 to 2.58 Å (S–H···S 163 to 169°)", "H3": "1 S at 1.35 Å, facing 1 S at 3.18 Å (S–H···S 139°, beyond van der Waals contact)", "S1": "1 H at 1.35 Å and 2 Hg at 2.71 and 2.73 Å (Hg–S–Hg 103°)", "S2": "2 H at 1.36 Å (95° apart) and 2 Hg at 3.15 and 3.20 Å (Hg–S–Hg 122°)"}, "lowest_mixture_of_other_formulas": [{"formula": "H2S", "space_group": "Pbcm", "share_of_atoms": 0.643, "formation_energy_eV_per_atom": -0.175, "structure_is_from": "the Materials Project"}, {"formula": "Hg", "share_of_atoms": 0.214}, {"formula": "HgS", "space_group": "P3_221", "share_of_atoms": 0.143, "formation_energy_eV_per_atom": -0.242, "structure_is_from": "the Materials Project"}], "energy_above_that_mixture_meV_per_atom": 112}, "notes_on_the_results": {"notes": ["DFT reaches this structure both by itself and after a learned potential has taken the relaxation's first steps. No distortion of lower symmetry was looked for, except any that an order of spins or orbitals brings, so the crystal may be unstable against one.", "The crystal's relaxation moved far from the starting structure.", "The strongest bonds, judged by their lengths, form layers and separate H₂S groups, and the shortest contact between those is H–S at 2.51 Å. Between atoms other than H it is Hg–S at 3.15 Å.", "The formation energy is relative to solid Hg, H₂ molecules and orthorhombic S₈.", "No lower state came from starting with parallel spins."]}, "run_times": {"relaxation_and_ground_state": ["The learned potential PET-MAD, first guess at the structure, which DFT may not use (7 atoms): 22 s on 4 vCPUs (AMD EPYC).", "r²SCAN+rVV10 single point, 2 runs (7 atoms, spin-polarised): 24 s (72 k-points) and 30 s (60 k-points) on 4 vCPUs (Intel Xeon).", "r²SCAN+rVV10 single point, 3 runs (7 atoms, 240 k-points, light settings): from 6 s to 16 s (spin-polarised) on 16 vCPUs, summing to 29 s.", "r²SCAN+rVV10 relaxation, 5 runs (7 atoms): from 4 s (120 k-points, 2 steps) to 1.7 min (693 k-points, 12 steps) on 16 vCPUs, summing to 2.8 min.", "r²SCAN+rVV10 single point with band energies (7 atoms, 378 k-points, bands at 804 k-points): 21 s on 16 vCPUs (Intel Xeon).", "r²SCAN+rVV10 single point with density of states (7 atoms, 140 k-points, 1,120-point k-mesh for the density of states): 12 s on 16 vCPUs (Intel Xeon).", "r²SCAN+rVV10+SOC single point with density of states (7 atoms, 140 k-points, 1,120-point k-mesh for the density of states): 51 s on 16 vCPUs (Intel Xeon).", "Together these used 79 vCPU-minutes."]}}